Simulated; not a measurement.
{"property": "adsorption energy", "adsorbate": "SiH2Cl2", "adsorbate_name": "dichlorosilane", "adsorbate_formula": "H2Cl2Si", "surface": "Cu(100), with half a layer of Cl in fourfold hollows (c(2×2))", "series": ["Adsorption of the chlorosilanes on Cu(100), with half a layer of Cl in fourfold hollows (c(2×2)), changing the number of Cl"], "definition": "The energy of the slab with one adsorbate, less those of the relaxed clean slab and the free adsorbate, so that a negative one means binding. It has no zero-point, thermal or spin–orbit term.", "method": "Plane-wave PAW DFT, with a dipole correction and Gaussian smearing of 0.2 eV, extrapolated to none. r²SCAN+rVV10 relaxed the slabs at a cutoff of 570 eV with a shifted 2×2 mesh, and their energies are single points with a shifted 4×4 mesh. rev-vdW-DF2 and vdW-DF2 each relaxed the lowest structure and its references again, with no search of its own (so a looser form may be lower in it) and with the slab scaled to its own lattice, at 510 eV (570 for vdW-DF2). The free adsorbate is in a box, at Γ with 0.01 eV of smearing. The DFT code's cutoffs are the middle of a smooth edge, and its single points have its search for lower electronic states. The slab's runs have no spin.", "slab": "The slab was cut from the bulk crystal, with 4 atomic layers. The lowest 2 are held at the bulk's places. Its cell has 64 Cu and 8 Cl, and one adsorbate on one side, which is 0.99 per nm².", "search": "The learned potential PET-MAD with D3 and another learned potential proposed poses from 208 starts and 48 further moves. DFT took a few steps in 10 trials, and went on to relax 4. The search was for the whole molecule, and didn't look for its reactions, whose products may lie much lower. Starts were put in contact, so a barrier may lie between the gas and a structure here.", "known_errors": "This sort of face wasn't checked against measurements. On others r²SCAN+rVV10 mostly bound small adsorbates too strongly, with mean errors of 23% for atoms, radicals and CO on bare metals, 31% for other molecules there and 41% on bare conducting compounds. Against the RPA on its own structures, on Cu, Ru, Mo and TiN, r²SCAN+rVV10 bound molecules more strongly by 0.42 eV on average (44%, in 38 cases), and atoms and radicals by 0.45 eV (12%, in 17). rev-vdW-DF2 did so by 21% and 13%. In 70 random cases, two searches that were at least as thorough as this one differed by over 0.05 eV in five (by up to 1.2 eV, or about 50%), and in a sixth only one of them found a minimum with the molecule whole. So a lower structure is missed in a few per cent or more. In 25 cases, 1.3 to 2 times the area moved the energy by 0.02 eV on average (1%), and 0.19 at most. On ten metallic faces two more held layers moved CO's and O's energies by 0.06 eV on average (2%), and by 0.13 at most.", "adsorption_energy_eV": {"r²SCAN+rVV10": -0.32, "rev-vdW-DF2": -0.29, "vdW-DF2": -0.33}, "agreement": "The 3 functionals agree on the sign. They span 0.04 eV, or 13% of r²SCAN+rVV10's value.", "in_r²SCAN+rVV10": {"geometry": {"about": "A bond here is a distance within 0.4 Å of the sum of two covalent radii, or 0.3 Å with H.", "binding": "No atom of it is within bonding distance of the surface, and it has no ordinary hydrogen bond.", "pair_that_comes_nearest_to_a_bond_ang": {"adsorbate Si to surface Cl": 3.64}, "height_of_its_lowest_Cl_over_the_outermost_Cl_ang": 2.74, "its_most_changed_bonds_free_and_adsorbed_ang": {"Si–Cl": [[2.04, 2.042], [2.04, 2.042]], "Si–H": [[1.473, 1.472], [1.473, 1.473]]}, "largest_move_in_the_slab_but_for_H_ang": {"Cl": 0.02}, "shortest_distance_to_its_periodic_images_ang": 7.28}, "parts_of_the_energy_eV": {"straining_the_slab": 0.0, "straining_the_adsorbate": 0.0, "joining_the_two_in_those_shapes": -0.32}, "rVV10's_term_within_the_whole_eV": -0.24, "bader_charges_e": {"net_on_the_adsorbate's_atoms": 0.0}, "dipole_of_the_free_adsorbate_debye": 1.12, "work_function_clean_and_covered_eV": [5.36, 5.1], "vibrations": {"about": "Harmonic and unscaled. The slab is fixed. Modes against the surface are rough, and those under 100 cm⁻¹ aren't listed.", "free_per_cm": [2277, 2264, 956, 874, 713, 596, 584, 522, 186], "adsorbed_per_cm": [2277, 2264, 954, 864, 709, 595, 575, 519, 188], "change_of_zero_point_energy_on_adsorption_eV": 0.01}, "structure": {"about": "In Å, from the slab's nearest atom, with z along the outward normal.", "cell_ang": [[10.07, 0.0, 0.0], [0.0, 10.07, 0.0], [0.0, 0.0, 28.0]], "adsorbate": ["Si 0.65 -0.66 3.52", "H 0.80 -0.81 4.98", "H -0.36 0.35 3.16", "Cl 0.09 -2.46 2.75", "Cl 2.46 -0.09 2.75"], "nearest_atoms_of_the_slab": ["Cl 0.00 0.00 0.00", "Cl 2.53 -2.53 0.00", "Cl 0.00 -5.04 0.01", "Cl 5.04 0.00 0.01", "Cl -2.52 -2.52 0.01", "Cl 2.52 2.52 0.01", "Cl -2.51 2.51 0.01", "Cu 1.27 -1.27 -1.64", "Cu 1.26 -3.78 -1.64", "Cu 3.78 -1.27 -1.64"]}}, "as_the_other_functionals_relaxed_it": {"rev-vdW-DF2": {"lattice_longer_by_percent": 1.3, "distance_from_its_Si_to_Cl_ang": 3.69}, "vdW-DF2": {"lattice_longer_by_percent": 5.4, "distance_from_its_Si_to_Cl_ang": 3.77}}, "orbital_levels_from_the_vacuum_eV": {"about": "An empty level within 1.2 eV of the vacuum is left out.", "r²SCAN+rVV10": {"free_adsorbate": {"highest_filled": -8.08}}}, "runs_below": "They are those on the slab with its adsorbate, and any that ran out of memory. The references' had like inputs, and are left out with their warnings. The first steps were stopped after six on purpose, which the DFT code can call a failure.", "run_times": ["relaxations with a learned potential, and not DFT (77 atoms): 15 s on one shared H100.", "search for poses with the learned potential PET-MAD-S 1.6.0 and D3 (77 atoms): 892 s on 16 vCPUs (AMD EPYC).", "r²SCAN+rVV10 first steps from several poses in the DFT code, 3 runs (77 atoms): 937 to 1,088 s each on 8 vCPUs (AMD EPYC, Intel Xeon).", "r²SCAN+rVV10 relaxation, 4 runs (77 atoms): 101 to 799 s each on 8 vCPUs (AMD EPYC, Intel Xeon).", "r²SCAN+rVV10 forces at displaced structures, for vibrations, in the DFT code (77 atoms): 2,335 s on 8 vCPUs (AMD EPYC).", "r²SCAN+rVV10 single point, 4 runs (77 atoms): 341 to 988 s each on 16 vCPUs (AMD EPYC, Intel Xeon).", "rev-vdW-DF2 relaxation (77 atoms): 479 s on 8 vCPUs (Intel Xeon).", "rev-vdW-DF2 single point (77 atoms): 93 s on 16 vCPUs (AMD EPYC).", "vdW-DF2 relaxation (77 atoms): 525 s on 8 vCPUs (AMD EPYC).", "vdW-DF2 single point (77 atoms): 88 s on 16 vCPUs (AMD EPYC)."]}